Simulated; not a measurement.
{"formula": "La8FeCu2", "space_group": "C2/m", "property": "altermagnetism and spin splitting", "method": {"name": "r²SCAN", "program": "dft", "known_error": "Its classing of a given order agreed with a second analysis for all 137 antiferromagnets in our tests, so it is as sure as the calculated order and structure."}, "notes": ["The remaining notes are on the crystal's structure and ground state.", "r²SCAN puts the magnetic metals Cr, Fe and Co too low in energy beside many of their compounds, so one that has been made can seem unstable, most of all where that element is among its competing phases.", "r²SCAN can give a metal moments that are too large, or that the real one lacks, and can choose the wrong order."], "caution": "The crystal's structure or ground state is in some doubt; see the notes after the results.", "structure": {"cell": {"a": 19.327, "b": 4.015, "c": 8.86, "beta": 91.76}, "sites": [["La", "4i", 0.0949, 0, 0.4968], ["La", "4i", 0.1485, 0, 0.9923], ["La", "4i", 0.2659, 0, 0.6719], ["La", "4i", 0.4999, 0, 0.7984], ["Fe", "2a", 0, 0, 0], ["Cu", "4i", 0.3401, 0, 0.2788]], "relaxed_in": "r²SCAN", "starting_structure": "a calculated one from the Alexandria database"}, "values": {"is_altermagnet": false, "largest_spin_moment_within_a_sphere_μB": 0.9}, "ground_state": {"method": "r²SCAN", "program": "dft", "energy_above_hull_meV_per_atom": 116, "magnetic_order": "antiferromagnetic"}, "notes_on_the_results": {"notes": ["In the calculated order, spins are opposed in all of the Fe–Fe pairs at 4.02 Å. The real crystal's pattern can be another.", "It isn't an altermagnet, since a translation takes one spin's atoms to the other's, which makes the two spins' bands the same at every k-point. None of the orders that were searched is one.", "The remaining notes are on the crystal's structure and ground state.", "In its magnetic order, a distortion shifts atoms by up to 0.02 Å, which is averaged out in the structure that is given."]}}